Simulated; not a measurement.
{"material": "amorphous Tm₀.₈Si₀.₂O₁.₃₇N₀.₁₅ on 4H-SiC", "family": "amorphous insulators on GaN and silicon carbide", "design": {"channel": "4H-SiC", "host": "Tm", "guest": "Si", "share": 0.2, "nitrogen": 0.1}, "what": "one periodic stack of amorphous Tm₀.₈Si₀.₂O₁.₃₇N₀.₁₅ and 4H-SiC(0001), with two interfaces", "formula": "Tm31C120H24N7O64Si128", "method": "Quenched from the melt with the learned potential PET-MAD, and partly relaxed in r²SCAN (our DFT code) with the channel's inner planes held. The barriers use this stack's line-up, HSE06 edges for the channel, and dielectric-dependent PBE0 edges for the vibrating glass. The channel is two mirrored halves, whose backs are capped with hydrogen and face each other across a gap.", "check_against_measurements": {"summary": "Barriers for holes were compared with 18 photoemission values from three groups, mostly of simple oxides on GaN. A change of insulator within one group's values was 0.63 eV off, against 1.03 eV for predicting no change, but among the metal oxides alone it was hardly better than predicting no change. Barriers for electrons failed the same check (1.6 eV off, no better than no change), and oxynitrides, the interface's own dipole and the other properties are unchecked.", "properties": {"barrier for holes": {"bar": "missed, with an error in a change of 0.63 eV, where 0.5 was allowed and predicting no change gives 1.03", "least_change_taken_as_resolved": "0.65 eV"}}, "failed": {"barrier for electrons": "an error in a change of 1.63 eV, against a bar of 0.50 and 1.60 for predicting no change"}}, "known_limit": "Against 12 measured cases on GaN and SiC, ten of this method's conduction edges were within about 0.8 eV, as often high as low. MgO's was about 3 eV too low, and that of an oxide of Al and Ti 1.5 eV too high. So a change in the barrier for electrons between insulators was no better than predicting none. Where our DFT code holds a lanthanide's 4f shell in the core, it uses pslibrary's PAW files with an added f projector. That projector was set by agreement with VASP, so a repeat in VASP isn't wholly independent.", "caveats": ["The learned potential treated Tm as Lu. DFT has Tm with its 4f shell in the core, so the edges leave out any 4f levels.", "By our own rule, a cell is partly crystallised if its cations' strongest Bragg peak is over half a perfect crystal's. Glassy ones have 0.15 to 0.4 of it, and some lie between.", "The hybrid's gaps of these glasses can miss those of real films by about 2 eV either way. Silica's is 9.9 eV against a measured 8.9 (Afanas'ev and Stesmans, 2000), and MgO's barriers on GaN are 2.3 eV for holes and 0.1 for electrons, against a measured 1.2 and 2.8 (Supardan and colleagues, 2019)."], "quench_ps": 13.8, "partly_crystallised": false, "strongest_bragg_peak_of_the_cations": 0.343, "barriers_ev": {"electrons": -0.085, "holes": 2.069}, "r2scan_gap_at_one_k_point_ev": 2.085, "largest_force_left_ev_angstrom": 0.082, "structure_from_learned_potential": {"lattice_angstrom": [[9.228, 5.328, 0.0], [-9.228, 5.328, 0.0], [0.0, 0.0, 44.698]], "sites_fractional": [["Si", 0.997, 0.5107, 0.6137], ["Si", 0.1635, 0.8378, 0.6109], ["Si", 0.9914, 0.0011, 0.6133], ["Si", 0.1673, 0.3347, 0.6129], ["Si", 0.3276, 0.6665, 0.6114], ["Si", 0.3275, 0.1664, 0.6151], ["Si", 0.4975, 0.5017, 0.6131], ["Si", 0.6617, 0.8366, 0.6141], ["Si", 0.4983, 0.9978, 0.613], ["Si", 0.6612, 0.332, 0.6144], ["Si", 0.8285, 0.6679, 0.6104], ["Si", 0.8356, 0.1745, 0.6144], ["C", 0.1629, 0.671, 0.5981], ["C", 0.3322, 0.0033, 0.5997], ["C", 0.1625, 0.1658, 0.5996], ["C", 0.3317, 0.5, 0.5985], ["C", 0.4969, 0.8326, 0.5984], ["C", 0.4951, 0.3326, 0.6001], ["C", 0.6629, 0.6699, 0.5994], ["C", 0.8279, 0.0036, 0.5995], ["C", 0.666, 0.1684, 0.6], ["C", 0.8272, 0.4991, 0.5987], ["C", 0.9957, 0.8363, 0.598], ["C", 0.0014, 0.3415, 0.6005], ["Si", 0.1658, 0.6672, 0.5563], ["Si", 0.3333, 0.0009, 0.5569], ["Si", 0.1662, 0.1665, 0.5571], ["Si", 0.3331, 0.4995, 0.5566], ["Si", 0.5, 0.8334, 0.5566], ["Si", 0.4988, 0.3328, 0.5573], ["Si", 0.6657, 0.6674, 0.5567], ["Si", 0.832, 0.0007, 0.5571], ["Si", 0.6669, 0.1671, 0.5573], ["Si", 0.8321, 0.4991, 0.5566], ["Si", 0.9993, 0.8341, 0.5561], ["Si", 0.0002, 0.335, 0.5573], ["C", 0.1667, 0.5, 0.5428], ["C", 0.3333, 0.8333, 0.5428], ["C", 0.1667, 1.0, 0.5428], ["C", 0.3333, 0.3333, 0.5428], ["C", 0.5, 0.6667, 0.5428], ["C", 0.5, 0.1667, 0.5428], ["C", 0.6667, 0.5, 0.5428], ["C", 0.8333, 0.8333, 0.5428], ["C", 0.6667, 1.0, 0.5428], ["C", 0.8333, 0.3333, 0.5428], ["C", 0.0, 0.6667, 0.5428], ["C", 0.0, 0.1667, 0.5428], ["Si", 0.1667, 0.5, 0.5004], ["Si", 0.3333, 0.8333, 0.5004], ["Si", 0.1667, 1.0, 0.5004], ["Si", 0.3333, 0.3333, 0.5004], ["Si", 0.5, 0.6667, 0.5004], ["Si", 0.5, 0.1667, 0.5004], ["Si", 0.6667, 0.5, 0.5004], ["Si", 0.8333, 0.8333, 0.5004], ["Si", 0.6667, 1.0, 0.5004], ["Si", 0.8333, 0.3333, 0.5004], ["Si", 0.0, 0.6667, 0.5004], ["Si", 0.0, 0.1667, 0.5004], ["C", 0.1667, 0.6667, 0.4863], ["C", 0.3333, 0.0, 0.4863], ["C", 0.1667, 0.1667, 0.4863], ["C", 0.3333, 0.5, 0.4863], ["C", 0.5, 0.8333, 0.4863], ["C", 0.5, 0.3333, 0.4863], ["C", 0.6667, 0.6667, 0.4863], ["C", 0.8333, 0.0, 0.4863], ["C", 0.6667, 0.1667, 0.4863], ["C", 0.8333, 0.5, 0.4863], ["C", 0.0, 0.8333, 0.4863], ["C", 0.0, 0.3333, 0.4863], ["Si", 0.1667, 0.6667, 0.4441], ["Si", 0.3333, 0.0, 0.4441], ["Si", 0.1667, 0.1667, 0.4441], ["Si", 0.3333, 0.5, 0.4441], ["Si", 0.5, 0.8333, 0.4441], ["Si", 0.5, 0.3333, 0.4441], ["Si", 0.6667, 0.6667, 0.4441], ["Si", 0.8333, 0.0, 0.4441], ["Si", 0.6667, 0.1667, 0.4441], ["Si", 0.8333, 0.5, 0.4441], ["Si", 0.0, 0.8333, 0.4441], ["Si", 0.0, 0.3333, 0.4441], ["C", 1.0, 0.5, 0.4301], ["C", 0.1667, 0.8333, 0.4301], ["C", 0.0, 0.0, 0.4301], ["C", 0.1667, 0.3333, 0.4301], ["C", 0.3333, 0.6667, 0.4301], ["C", 0.3333, 0.1667, 0.4301], ["C", 0.5, 0.5, 0.4301], ["C", 0.6667, 0.8333, 0.4301], ["C", 0.5, 1.0, 0.4301], ["C", 0.6667, 0.3333, 0.4301], ["C", 0.8333, 0.6667, 0.4301], ["C", 0.8333, 0.1667, 0.4301], ["Si", 1.0, 0.5, 0.3878], ["Si", 0.1667, 0.8333, 0.3878], ["Si", 0.0, 0.0, 0.3878], ["Si", 0.1667, 0.3333, 0.3878], ["Si", 0.3333, 0.6667, 0.3878], ["Si", 0.3333, 0.1667, 0.3878], ["Si", 0.5, 0.5, 0.3878], ["Si", 0.6667, 0.8333, 0.3878], ["Si", 0.5, 1.0, 0.3878], ["Si", 0.6667, 0.3333, 0.3878], ["Si", 0.8333, 0.6667, 0.3878], ["Si", 0.8333, 0.1667, 0.3878], ["C", 0.1667, 0.6667, 0.3737], ["C", 0.3333, 0.0, 0.3737], ["C", 0.1667, 0.1667, 0.3737], ["C", 0.3333, 0.5, 0.3737], ["C", 0.5, 0.8333, 0.3737], ["C", 0.5, 0.3333, 0.3737], ["C", 0.6667, 0.6667, 0.3737], ["C", 0.8333, 0.0, 0.3737], ["C", 0.6667, 0.1667, 0.3737], ["C", 0.8333, 0.5, 0.3737], ["C", 0.0, 0.8333, 0.3737], ["C", 0.0, 0.3333, 0.3737], ["H", 0.1667, 0.6667, 0.3497], ["H", 0.3333, 0.0, 0.3497], ["H", 0.1667, 0.1667, 0.3497], ["H", 0.3333, 0.5, 0.3497], ["H", 0.5, 0.8333, 0.3497], ["H", 0.5, 0.3333, 0.3497], ["H", 0.6667, 0.6667, 0.3497], ["H", 0.8333, 0.0, 0.3497], ["H", 0.6667, 0.1667, 0.3497], ["H", 0.8333, 0.5, 0.3497], ["H", 0.0, 0.8333, 0.3497], ["H", 0.0, 0.3333, 0.3497], ["Si", 0.9984, 0.5008, 0.0009], ["Si", 0.1693, 0.8431, 0.9996], ["Si", 0.0012, 0.0005, 0.9995], ["Si", 0.1676, 0.3365, 0.9984], ["Si", 0.3359, 0.6755, 0.996], ["Si", 0.3397, 0.1697, 0.9992], ["Si", 0.5046, 0.4982, 0.9998], ["Si", 0.6657, 0.83, 0.0013], ["Si", 0.5037, 0.0046, 1.0], ["Si", 0.6703, 0.3341, 0.9989], ["Si", 0.8339, 0.6683, 0.9992], ["Si", 0.8305, 0.1618, 0.9996], ["C", 0.1679, 0.6706, 0.0125], ["C", 0.3365, 0.0034, 0.0143], ["C", 0.1687, 0.1693, 0.0128], ["C", 0.3355, 0.5042, 0.0114], ["C", 0.5004, 0.8349, 0.0136], ["C", 0.5037, 0.3337, 0.0142], ["C", 0.6672, 0.6654, 0.0147], ["C", 0.8339, 0.9987, 0.0139], ["C", 0.6702, 0.1689, 0.0142], ["C", 0.8341, 0.502, 0.0142], ["C", 0.0001, 0.8355, 0.0138], ["C", 0.9994, 0.3322, 0.0132], ["Si", 0.1674, 0.6677, 0.0555], ["Si", 0.3339, 0.0007, 0.0562], ["Si", 0.1671, 0.1673, 0.0557], ["Si", 0.3337, 0.5011, 0.0551], ["Si", 0.4993, 0.833, 0.0559], ["Si", 0.5007, 0.3333, 0.0561], ["Si", 0.6667, 0.6661, 0.0565], ["Si", 0.8335, 0.9998, 0.0563], ["Si", 0.6674, 0.1673, 0.0562], ["Si", 0.8332, 0.5004, 0.0562], ["Si", 0.9999, 0.8336, 0.0561], ["Si", 0.9998, 0.3328, 0.056], ["C", 0.1667, 0.5, 0.0703], ["C", 0.3333, 0.8333, 0.0703], ["C", 0.1667, 1.0, 0.0703], ["C", 0.3333, 0.3333, 0.0703], ["C", 0.5, 0.6667, 0.0703], ["C", 0.5, 0.1667, 0.0703], ["C", 0.6667, 0.5, 0.0703], ["C", 0.8333, 0.8333, 0.0703], ["C", 0.6667, 1.0, 0.0703], ["C", 0.8333, 0.3333, 0.0703], ["C", 0.0, 0.6667, 0.0703], ["C", 0.0, 0.1667, 0.0703], ["Si", 0.1667, 0.5, 0.1127], ["Si", 0.3333, 0.8333, 0.1127], ["Si", 0.1667, 1.0, 0.1127], ["Si", 0.3333, 0.3333, 0.1127], ["Si", 0.5, 0.6667, 0.1127], ["Si", 0.5, 0.1667, 0.1127], ["Si", 0.6667, 0.5, 0.1127], ["Si", 0.8333, 0.8333, 0.1127], ["Si", 0.6667, 1.0, 0.1127], ["Si", 0.8333, 0.3333, 0.1127], ["Si", 0.0, 0.6667, 0.1127], ["Si", 0.0, 0.1667, 0.1127], ["C", 0.1667, 0.6667, 0.1268], ["C", 0.3333, 0.0, 0.1268], ["C", 0.1667, 0.1667, 0.1268], ["C", 0.3333, 0.5, 0.1268], ["C", 0.5, 0.8333, 0.1268], ["C", 0.5, 0.3333, 0.1268], ["C", 0.6667, 0.6667, 0.1268], ["C", 0.8333, 0.0, 0.1268], ["C", 0.6667, 0.1667, 0.1268], ["C", 0.8333, 0.5, 0.1268], ["C", 0.0, 0.8333, 0.1268], ["C", 0.0, 0.3333, 0.1268], ["Si", 0.1667, 0.6667, 0.169], ["Si", 0.3333, 0.0, 0.169], ["Si", 0.1667, 0.1667, 0.169], ["Si", 0.3333, 0.5, 0.169], ["Si", 0.5, 0.8333, 0.169], ["Si", 0.5, 0.3333, 0.169], ["Si", 0.6667, 0.6667, 0.169], ["Si", 0.8333, 0.0, 0.169], ["Si", 0.6667, 0.1667, 0.169], ["Si", 0.8333, 0.5, 0.169], ["Si", 0.0, 0.8333, 0.169], ["Si", 0.0, 0.3333, 0.169], ["C", 1.0, 0.5, 0.183], ["C", 0.1667, 0.8333, 0.183], ["C", 0.0, 0.0, 0.183], ["C", 0.1667, 0.3333, 0.183], ["C", 0.3333, 0.6667, 0.183], ["C", 0.3333, 0.1667, 0.183], ["C", 0.5, 0.5, 0.183], ["C", 0.6667, 0.8333, 0.183], ["C", 0.5, 1.0, 0.183], ["C", 0.6667, 0.3333, 0.183], ["C", 0.8333, 0.6667, 0.183], ["C", 0.8333, 0.1667, 0.183], ["Si", 1.0, 0.5, 0.2253], ["Si", 0.1667, 0.8333, 0.2253], ["Si", 0.0, 0.0, 0.2253], ["Si", 0.1667, 0.3333, 0.2253], ["Si", 0.3333, 0.6667, 0.2253], ["Si", 0.3333, 0.1667, 0.2253], ["Si", 0.5, 0.5, 0.2253], ["Si", 0.6667, 0.8333, 0.2253], ["Si", 0.5, 1.0, 0.2253], ["Si", 0.6667, 0.3333, 0.2253], ["Si", 0.8333, 0.6667, 0.2253], ["Si", 0.8333, 0.1667, 0.2253], ["C", 0.1667, 0.6667, 0.2394], ["C", 0.3333, 0.0, 0.2394], ["C", 0.1667, 0.1667, 0.2394], ["C", 0.3333, 0.5, 0.2394], ["C", 0.5, 0.8333, 0.2394], ["C", 0.5, 0.3333, 0.2394], ["C", 0.6667, 0.6667, 0.2394], ["C", 0.8333, 0.0, 0.2394], ["C", 0.6667, 0.1667, 0.2394], ["C", 0.8333, 0.5, 0.2394], ["C", 0.0, 0.8333, 0.2394], ["C", 0.0, 0.3333, 0.2394], ["H", 0.1667, 0.6667, 0.2634], ["H", 0.3333, 0.0, 0.2634], ["H", 0.1667, 0.1667, 0.2634], ["H", 0.3333, 0.5, 0.2634], ["H", 0.5, 0.8333, 0.2634], ["H", 0.5, 0.3333, 0.2634], ["H", 0.6667, 0.6667, 0.2634], ["H", 0.8333, 0.0, 0.2634], ["H", 0.6667, 0.1667, 0.2634], ["H", 0.8333, 0.5, 0.2634], ["H", 0.0, 0.8333, 0.2634], ["H", 0.0, 0.3333, 0.2634], ["O", 0.0255, 0.1231, 0.766], ["Tm", 0.1818, 0.5168, 0.7445], ["Tm", 0.4999, 0.6506, 0.9374], ["Tm", 0.968, 0.3223, 0.935], ["Tm", 0.7889, 0.0157, 0.6825], ["Si", 0.1601, 0.2197, 0.7918], ["O", 0.1064, 0.5252, 0.9005], ["Si", 0.5927, 0.6951, 0.7373], ["O", 0.1709, 0.8597, 0.9632], ["O", 0.7021, 0.9817, 0.7835], ["O", 0.2219, 0.3905, 0.7826], ["Tm", 0.3996, 0.2176, 0.7443], ["Tm", 0.6512, 0.7589, 0.8698], ["O", 0.8281, 0.1459, 0.9622], ["O", 0.5946, 0.1976, 0.7623], ["O", 0.8579, 0.1922, 0.6513], ["O", 0.8023, 0.9131, 0.8344], ["O", 0.5131, 0.4121, 0.7738], ["N", 0.9991, 0.3053, 0.723], ["O", 0.1572, 0.3331, 0.9607], ["Tm", 0.9409, 0.6718, 0.741], ["O", 0.5208, 0.4975, 0.963], ["O", 0.7738, 0.0982, 0.868], ["N", 0.7259, 0.6967, 0.7595], ["O", 0.2609, 0.5202, 0.6997], ["N", 0.2902, 0.0169, 0.7134], ["O", 0.315, 0.6566, 0.6469], ["O", 0.2874, 0.5032, 0.849], ["O", 0.4842, 0.7913, 0.8443], ["O", 0.3161, 0.1578, 0.6525], ["Si", 0.2888, 0.87, 0.7269], ["O", 0.4446, 0.6662, 0.756], ["O", 0.6501, 0.3275, 0.6512], ["Si", 0.9537, 0.5149, 0.8895], ["O", 0.8279, 0.6668, 0.9629], ["O", 0.8386, 0.6675, 0.6477], ["Si", 0.7167, 0.2139, 0.8741], ["O", 0.4966, 0.315, 0.702], ["O", 0.9664, 0.0361, 0.7096], ["N", 0.3391, 0.6929, 0.9566], ["O", 0.6659, 0.82, 0.9645], ["O", 0.6011, 0.8529, 0.9086], ["O", 0.6544, 0.8531, 0.7199], ["Tm", 0.1219, 0.9984, 0.6829], ["O", 0.0756, 0.1686, 0.8227], ["Tm", 0.3781, 0.3958, 0.8726], ["Tm", 0.9676, 0.0858, 0.8645], ["O", 0.975, 0.9963, 0.6495], ["O", 0.7491, 0.5095, 0.8018], ["Tm", 0.3609, 0.0874, 0.8647], ["O", 0.682, 0.1259, 0.7083], ["O", 0.2156, 0.691, 0.8132], ["O", 0.8823, 0.8827, 0.8907], ["O", 0.5041, 0.5067, 0.65], ["O", 0.5876, 0.6277, 0.8139], ["O", 0.2453, 0.172, 0.8909], ["Tm", 0.8035, 0.3158, 0.7392], ["O", 0.9915, 0.1641, 0.9107], ["O", 0.5143, 0.0182, 0.9642], ["Tm", 0.4574, 0.7247, 0.6816], ["O", 0.3437, 0.1751, 0.9631], ["Tm", 0.1447, 0.6833, 0.9406], ["Tm", 0.1835, 0.1701, 0.9377], ["O", 0.6551, 0.8395, 0.6514], ["Tm", 0.5744, 0.9785, 0.7468], ["Tm", 0.345, 0.3799, 0.684], ["Tm", 0.4978, 0.1239, 0.6821], ["Si", 0.9942, 0.6902, 0.6628], ["Tm", 0.0407, 0.8212, 0.8837], ["O", 0.0024, 0.6078, 0.8579], ["O", 0.9723, 0.4978, 0.7658], ["Tm", 0.8545, 0.9094, 0.7898], ["O", 0.9954, 0.4953, 0.9638], ["N", 0.8173, 0.3522, 0.8966], ["Tm", 0.05, 0.3969, 0.6756], ["O", 0.4472, 0.041, 0.8224], ["O", 0.5513, 0.1114, 0.8879], ["O", 0.1556, 0.9269, 0.8452], ["O", 0.264, 0.1466, 0.7861], ["O", 0.9827, 0.7584, 0.6946], ["N", 0.9962, 0.54, 0.6524], ["O", 0.4182, 0.8665, 0.7079], ["Tm", 0.7, 0.4988, 0.9341], ["O", 0.6795, 0.3397, 0.9628], ["O", 0.9328, 0.6287, 0.9107], ["Tm", 0.4675, 0.9396, 0.9233], ["Tm", 0.675, 0.4995, 0.6817], ["Tm", 0.8218, 0.9661, 0.9336], ["Tm", 0.5669, 0.2762, 0.8082], ["Tm", 0.2563, 0.6783, 0.8614], ["O", 0.4974, 0.9881, 0.6489], ["Tm", 0.2389, 0.9187, 0.8009], ["O", 0.7125, 0.254, 0.8384], ["O", 0.5469, 0.5907, 0.7071], ["O", 0.0098, 0.7828, 0.7857], ["Tm", 0.3799, 0.6042, 0.8069], ["O", 0.2566, 0.8419, 0.8971], ["O", 0.8042, 0.4823, 0.7158], ["Si", 0.6432, 0.5636, 0.787], ["O", 0.1377, 0.8352, 0.6484], ["O", 0.1753, 0.3321, 0.65], ["N", 0.5591, 0.5587, 0.8974], ["O", 0.1549, 0.7038, 0.729], ["Si", 0.0493, 0.1813, 0.7304], ["O", 0.2208, 0.2425, 0.7219], ["O", 0.0009, 0.0028, 0.9619], ["Tm", 0.9754, 0.5882, 0.8084], ["O", 0.3535, 0.9086, 0.7615], ["O", 0.4467, 0.2914, 0.8439], ["Tm", 0.6351, 0.0024, 0.8275]]}, "structure_after_r2scan": {"lattice_angstrom": [[9.228, 5.328, 0.0], [-9.228, 5.328, 0.0], [0.0, 0.0, 44.698]], "sites_fractional": [["Si", 0.9971, 0.5076, 0.6139], ["Si", 0.1643, 0.8354, 0.6109], ["Si", 0.9923, 0.9987, 0.6139], ["Si", 0.1686, 0.3318, 0.6129], ["Si", 0.3275, 0.6639, 0.612], ["Si", 0.3281, 0.164, 0.6152], ["Si", 0.4987, 0.5002, 0.6135], ["Si", 0.6624, 0.8336, 0.6139], ["Si", 0.4987, 0.9947, 0.6127], ["Si", 0.6613, 0.3288, 0.6142], ["Si", 0.8293, 0.6657, 0.6106], ["Si", 0.836, 0.1718, 0.6149], ["C", 0.1636, 0.6688, 0.5982], ["C", 0.3327, 0.0012, 0.5998], ["C", 0.1629, 0.163, 0.5997], ["C", 0.3327, 0.4985, 0.5988], ["C", 0.4969, 0.8294, 0.5984], ["C", 0.4956, 0.3311, 0.6003], ["C", 0.664, 0.6676, 0.5994], ["C", 0.8291, 0.0015, 0.5999], ["C", 0.6667, 0.1661, 0.6], ["C", 0.8273, 0.497, 0.5989], ["C", 0.9963, 0.8341, 0.5984], ["C", 0.002, 0.3389, 0.6008], ["Si", 0.166, 0.6668, 0.5564], ["Si", 0.3333, 0.0005, 0.557], ["Si", 0.1663, 0.1658, 0.5571], ["Si", 0.3334, 0.4994, 0.5567], ["Si", 0.4998, 0.8326, 0.5567], ["Si", 0.4987, 0.3325, 0.5574], ["Si", 0.6658, 0.6669, 0.5568], ["Si", 0.8322, 0.0003, 0.5573], ["Si", 0.6672, 0.1666, 0.5573], ["Si", 0.8321, 0.4987, 0.5567], ["Si", 0.9993, 0.8339, 0.5563], ["Si", 0.0004, 0.3347, 0.5574], ["C", 0.1667, 0.5, 0.5428], ["C", 0.3333, 0.8333, 0.5428], ["C", 0.1667, 1.0, 0.5428], ["C", 0.3333, 0.3333, 0.5428], ["C", 0.5, 0.6667, 0.5428], ["C", 0.5, 0.1667, 0.5428], ["C", 0.6667, 0.5, 0.5428], ["C", 0.8333, 0.8333, 0.5428], ["C", 0.6667, 1.0, 0.5428], ["C", 0.8333, 0.3333, 0.5428], ["C", 0.0, 0.6667, 0.5428], ["C", 0.0, 0.1667, 0.5428], ["Si", 0.1667, 0.5, 0.5004], ["Si", 0.3333, 0.8333, 0.5004], ["Si", 0.1667, 1.0, 0.5004], ["Si", 0.3333, 0.3333, 0.5004], ["Si", 0.5, 0.6667, 0.5004], ["Si", 0.5, 0.1667, 0.5004], ["Si", 0.6667, 0.5, 0.5004], ["Si", 0.8333, 0.8333, 0.5004], ["Si", 0.6667, 1.0, 0.5004], ["Si", 0.8333, 0.3333, 0.5004], ["Si", 0.0, 0.6667, 0.5004], ["Si", 0.0, 0.1667, 0.5004], ["C", 0.1667, 0.6667, 0.4863], ["C", 0.3333, 0.0, 0.4863], ["C", 0.1667, 0.1667, 0.4863], ["C", 0.3333, 0.5, 0.4863], ["C", 0.5, 0.8333, 0.4863], ["C", 0.5, 0.3333, 0.4863], ["C", 0.6667, 0.6667, 0.4863], ["C", 0.8333, 0.0, 0.4863], ["C", 0.6667, 0.1667, 0.4863], ["C", 0.8333, 0.5, 0.4863], ["C", 0.0, 0.8333, 0.4863], ["C", 0.0, 0.3333, 0.4863], ["Si", 0.1667, 0.6667, 0.4441], ["Si", 0.3333, 0.0, 0.4441], ["Si", 0.1667, 0.1667, 0.4441], ["Si", 0.3333, 0.5, 0.4441], ["Si", 0.5, 0.8333, 0.4441], ["Si", 0.5, 0.3333, 0.4441], ["Si", 0.6667, 0.6667, 0.4441], ["Si", 0.8333, 0.0, 0.4441], ["Si", 0.6667, 0.1667, 0.4441], ["Si", 0.8333, 0.5, 0.4441], ["Si", 0.0, 0.8333, 0.4441], ["Si", 0.0, 0.3333, 0.4441], ["C", 1.0, 0.5, 0.4301], ["C", 0.1667, 0.8333, 0.4301], ["C", 0.0, 0.0, 0.4301], ["C", 0.1667, 0.3333, 0.4301], ["C", 0.3333, 0.6667, 0.4301], ["C", 0.3333, 0.1667, 0.4301], ["C", 0.5, 0.5, 0.4301], ["C", 0.6667, 0.8333, 0.4301], ["C", 0.5, 1.0, 0.4301], ["C", 0.6667, 0.3333, 0.4301], ["C", 0.8333, 0.6667, 0.4301], ["C", 0.8333, 0.1667, 0.4301], ["Si", 1.0, 0.5, 0.3878], ["Si", 0.1667, 0.8333, 0.3878], ["Si", 0.0, 0.0, 0.3878], ["Si", 0.1667, 0.3333, 0.3878], ["Si", 0.3333, 0.6667, 0.3878], ["Si", 0.3333, 0.1667, 0.3878], ["Si", 0.5, 0.5, 0.3878], ["Si", 0.6667, 0.8333, 0.3878], ["Si", 0.5, 1.0, 0.3878], ["Si", 0.6667, 0.3333, 0.3878], ["Si", 0.8333, 0.6667, 0.3878], ["Si", 0.8333, 0.1667, 0.3878], ["C", 0.1667, 0.6667, 0.3737], ["C", 0.3333, 0.0, 0.3737], ["C", 0.1667, 0.1667, 0.3737], ["C", 0.3333, 0.5, 0.3737], ["C", 0.5, 0.8333, 0.3737], ["C", 0.5, 0.3333, 0.3737], ["C", 0.6667, 0.6667, 0.3737], ["C", 0.8333, 0.0, 0.3737], ["C", 0.6667, 0.1667, 0.3737], ["C", 0.8333, 0.5, 0.3737], ["C", 0.0, 0.8333, 0.3737], ["C", 0.0, 0.3333, 0.3737], ["H", 0.1667, 0.6667, 0.3497], ["H", 0.3333, 0.0, 0.3497], ["H", 0.1667, 0.1667, 0.3497], ["H", 0.3333, 0.5, 0.3497], ["H", 0.5, 0.8333, 0.3497], ["H", 0.5, 0.3333, 0.3497], ["H", 0.6667, 0.6667, 0.3497], ["H", 0.8333, 0.0, 0.3497], ["H", 0.6667, 0.1667, 0.3497], ["H", 0.8333, 0.5, 0.3497], ["H", 0.0, 0.8333, 0.3497], ["H", 0.0, 0.3333, 0.3497], ["Si", 0.9983, 0.4978, 0.0011], ["Si", 0.17, 0.8426, 0.9998], ["Si", 0.0007, 0.9977, 0.0004], ["Si", 0.1692, 0.3337, 0.9986], ["Si", 0.3364, 0.6748, 0.9963], ["Si", 0.3408, 0.1686, 0.9998], ["Si", 0.5066, 0.4967, 0.0005], ["Si", 0.6654, 0.828, 0.0017], ["Si", 0.5044, 0.0036, 0.0006], ["Si", 0.6706, 0.332, 0.9997], ["Si", 0.8353, 0.6667, 0.9997], ["Si", 0.8303, 0.1592, 0.9998], ["C", 0.1677, 0.6691, 0.0124], ["C", 0.3372, 0.0021, 0.0145], ["C", 0.1691, 0.1672, 0.0131], ["C", 0.3367, 0.5028, 0.0112], ["C", 0.5008, 0.8338, 0.0138], ["C", 0.5043, 0.3323, 0.0147], ["C", 0.6686, 0.6645, 0.015], ["C", 0.8336, 0.9966, 0.0142], ["C", 0.6708, 0.1673, 0.0145], ["C", 0.8349, 0.5003, 0.0144], ["C", 0.0009, 0.8338, 0.0142], ["C", 0.0004, 0.3301, 0.013], ["Si", 0.1673, 0.6676, 0.0556], ["Si", 0.334, 0.0004, 0.0563], ["Si", 0.1671, 0.1668, 0.0558], ["Si", 0.3339, 0.5009, 0.0552], ["Si", 0.4993, 0.8328, 0.056], ["Si", 0.5009, 0.333, 0.0564], ["Si", 0.6671, 0.6659, 0.0566], ["Si", 0.8332, 0.9993, 0.0564], ["Si", 0.6676, 0.167, 0.0564], ["Si", 0.8332, 0.5001, 0.0563], ["Si", 0.9998, 0.8331, 0.0563], ["Si", 0.9997, 0.3322, 0.0559], ["C", 0.1667, 0.5, 0.0703], ["C", 0.3333, 0.8333, 0.0703], ["C", 0.1667, 1.0, 0.0703], ["C", 0.3333, 0.3333, 0.0703], ["C", 0.5, 0.6667, 0.0703], ["C", 0.5, 0.1667, 0.0703], ["C", 0.6667, 0.5, 0.0703], ["C", 0.8333, 0.8333, 0.0703], ["C", 0.6667, 1.0, 0.0703], ["C", 0.8333, 0.3333, 0.0703], ["C", 0.0, 0.6667, 0.0703], ["C", 0.0, 0.1667, 0.0703], ["Si", 0.1667, 0.5, 0.1127], ["Si", 0.3333, 0.8333, 0.1127], ["Si", 0.1667, 1.0, 0.1127], ["Si", 0.3333, 0.3333, 0.1127], ["Si", 0.5, 0.6667, 0.1127], ["Si", 0.5, 0.1667, 0.1127], ["Si", 0.6667, 0.5, 0.1127], ["Si", 0.8333, 0.8333, 0.1127], ["Si", 0.6667, 1.0, 0.1127], ["Si", 0.8333, 0.3333, 0.1127], ["Si", 0.0, 0.6667, 0.1127], ["Si", 0.0, 0.1667, 0.1127], ["C", 0.1667, 0.6667, 0.1268], ["C", 0.3333, 0.0, 0.1268], ["C", 0.1667, 0.1667, 0.1268], ["C", 0.3333, 0.5, 0.1268], ["C", 0.5, 0.8333, 0.1268], ["C", 0.5, 0.3333, 0.1268], ["C", 0.6667, 0.6667, 0.1268], ["C", 0.8333, 0.0, 0.1268], ["C", 0.6667, 0.1667, 0.1268], ["C", 0.8333, 0.5, 0.1268], ["C", 0.0, 0.8333, 0.1268], ["C", 0.0, 0.3333, 0.1268], ["Si", 0.1667, 0.6667, 0.169], ["Si", 0.3333, 0.0, 0.169], ["Si", 0.1667, 0.1667, 0.169], ["Si", 0.3333, 0.5, 0.169], ["Si", 0.5, 0.8333, 0.169], ["Si", 0.5, 0.3333, 0.169], ["Si", 0.6667, 0.6667, 0.169], ["Si", 0.8333, 0.0, 0.169], ["Si", 0.6667, 0.1667, 0.169], ["Si", 0.8333, 0.5, 0.169], ["Si", 0.0, 0.8333, 0.169], ["Si", 0.0, 0.3333, 0.169], ["C", 1.0, 0.5, 0.183], ["C", 0.1667, 0.8333, 0.183], ["C", 0.0, 0.0, 0.183], ["C", 0.1667, 0.3333, 0.183], ["C", 0.3333, 0.6667, 0.183], ["C", 0.3333, 0.1667, 0.183], ["C", 0.5, 0.5, 0.183], ["C", 0.6667, 0.8333, 0.183], ["C", 0.5, 1.0, 0.183], ["C", 0.6667, 0.3333, 0.183], ["C", 0.8333, 0.6667, 0.183], ["C", 0.8333, 0.1667, 0.183], ["Si", 1.0, 0.5, 0.2253], ["Si", 0.1667, 0.8333, 0.2253], ["Si", 0.0, 0.0, 0.2253], ["Si", 0.1667, 0.3333, 0.2253], ["Si", 0.3333, 0.6667, 0.2253], ["Si", 0.3333, 0.1667, 0.2253], ["Si", 0.5, 0.5, 0.2253], ["Si", 0.6667, 0.8333, 0.2253], ["Si", 0.5, 1.0, 0.2253], ["Si", 0.6667, 0.3333, 0.2253], ["Si", 0.8333, 0.6667, 0.2253], ["Si", 0.8333, 0.1667, 0.2253], ["C", 0.1667, 0.6667, 0.2394], ["C", 0.3333, 0.0, 0.2394], ["C", 0.1667, 0.1667, 0.2394], ["C", 0.3333, 0.5, 0.2394], ["C", 0.5, 0.8333, 0.2394], ["C", 0.5, 0.3333, 0.2394], ["C", 0.6667, 0.6667, 0.2394], ["C", 0.8333, 0.0, 0.2394], ["C", 0.6667, 0.1667, 0.2394], ["C", 0.8333, 0.5, 0.2394], ["C", 0.0, 0.8333, 0.2394], ["C", 0.0, 0.3333, 0.2394], ["H", 0.1667, 0.6667, 0.2634], ["H", 0.3333, 0.0, 0.2634], ["H", 0.1667, 0.1667, 0.2634], ["H", 0.3333, 0.5, 0.2634], ["H", 0.5, 0.8333, 0.2634], ["H", 0.5, 0.3333, 0.2634], ["H", 0.6667, 0.6667, 0.2634], ["H", 0.8333, 0.0, 0.2634], ["H", 0.6667, 0.1667, 0.2634], ["H", 0.8333, 0.5, 0.2634], ["H", 0.0, 0.8333, 0.2634], ["H", 0.0, 0.3333, 0.2634], ["O", 0.0323, 0.1108, 0.7665], ["Tm", 0.1897, 0.5039, 0.7443], ["Tm", 0.494, 0.6399, 0.9381], ["Tm", 0.9732, 0.3155, 0.9359], ["Tm", 0.7986, 0.0055, 0.6819], ["Si", 0.1682, 0.207, 0.7919], ["O", 0.1113, 0.5182, 0.9011], ["Si", 0.6008, 0.6815, 0.7374], ["O", 0.1724, 0.8602, 0.9634], ["O", 0.7072, 0.9638, 0.7838], ["O", 0.2308, 0.3782, 0.7829], ["Tm", 0.4078, 0.2026, 0.7441], ["Tm", 0.6539, 0.7469, 0.8707], ["O", 0.8291, 0.1401, 0.9625], ["O", 0.599, 0.1788, 0.7629], ["O", 0.8584, 0.1871, 0.6518], ["O", 0.811, 0.8997, 0.8348], ["O", 0.5192, 0.3947, 0.7747], ["N", 0.0055, 0.2904, 0.7232], ["O", 0.1608, 0.3255, 0.9608], ["Tm", 0.9456, 0.6573, 0.7406], ["O", 0.5264, 0.4957, 0.9638], ["O", 0.7796, 0.0826, 0.8688], ["N", 0.7315, 0.68, 0.7599], ["O", 0.267, 0.5042, 0.6999], ["N", 0.3015, 0.003, 0.7127], ["O", 0.3127, 0.6504, 0.6477], ["O", 0.2898, 0.4917, 0.8491], ["O", 0.4889, 0.7786, 0.8448], ["O", 0.3179, 0.1549, 0.6529], ["Si", 0.2958, 0.8532, 0.7256], ["O", 0.4545, 0.6555, 0.7566], ["O", 0.6508, 0.3206, 0.6511], ["Si", 0.9562, 0.5012, 0.8893], ["O", 0.833, 0.6638, 0.9632], ["O", 0.84, 0.6648, 0.6482], ["Si", 0.7226, 0.1991, 0.8742], ["O", 0.5033, 0.3039, 0.7022], ["O", 0.9684, 0.0168, 0.711], ["N", 0.3398, 0.6945, 0.9569], ["O", 0.6618, 0.8141, 0.9649], ["O", 0.599, 0.8391, 0.9089], ["O", 0.6643, 0.8384, 0.7196], ["Tm", 0.1296, 0.9911, 0.6832], ["O", 0.089, 0.1592, 0.8236], ["Tm", 0.3759, 0.3771, 0.8719], ["Tm", 0.9783, 0.0747, 0.8655], ["O", 0.9788, 0.9939, 0.6505], ["O", 0.7551, 0.4958, 0.8028], ["Tm", 0.3622, 0.0664, 0.8649], ["O", 0.6872, 0.1109, 0.7086], ["O", 0.2229, 0.6791, 0.8131], ["O", 0.8849, 0.871, 0.8919], ["O", 0.5063, 0.5056, 0.6507], ["O", 0.5933, 0.6131, 0.8144], ["O", 0.2349, 0.1474, 0.8897], ["Tm", 0.8076, 0.2998, 0.7394], ["O", 0.9952, 0.1559, 0.9113], ["O", 0.5168, 0.017, 0.9648], ["Tm", 0.4636, 0.7052, 0.6808], ["O", 0.3463, 0.1755, 0.9637], ["Tm", 0.1405, 0.68, 0.9411], ["Tm", 0.1804, 0.1543, 0.9381], ["O", 0.6578, 0.8326, 0.6512], ["Tm", 0.5791, 0.9594, 0.7466], ["Tm", 0.3471, 0.3617, 0.6833], ["Tm", 0.5109, 0.1182, 0.6817], ["Si", 0.996, 0.6851, 0.6626], ["Tm", 0.0409, 0.8068, 0.8827], ["O", 0.0049, 0.5924, 0.8575], ["O", 0.9797, 0.4833, 0.7656], ["Tm", 0.8615, 0.8941, 0.7902], ["O", 0.9964, 0.4899, 0.9641], ["N", 0.8224, 0.3376, 0.8969], ["Tm", 0.055, 0.3925, 0.6754], ["O", 0.4517, 0.0251, 0.8226], ["O", 0.5567, 0.0978, 0.8879], ["O", 0.1592, 0.9065, 0.8441], ["O", 0.2713, 0.1327, 0.7859], ["O", 0.9849, 0.7487, 0.695], ["N", 0.9946, 0.5342, 0.6527], ["O", 0.4253, 0.8449, 0.708], ["Tm", 0.7018, 0.4938, 0.9349], ["O", 0.6808, 0.3361, 0.9635], ["O", 0.9324, 0.6153, 0.9101], ["Tm", 0.4672, 0.9287, 0.925], ["Tm", 0.6822, 0.4916, 0.6819], ["Tm", 0.8204, 0.9571, 0.9341], ["Tm", 0.5717, 0.2602, 0.8087], ["Tm", 0.2602, 0.6676, 0.8615], ["O", 0.4991, 0.982, 0.6485], ["Tm", 0.245, 0.9052, 0.7998], ["O", 0.7196, 0.2384, 0.8385], ["O", 0.5521, 0.574, 0.7079], ["O", 0.0148, 0.769, 0.7855], ["Tm", 0.3868, 0.5941, 0.8071], ["O", 0.2576, 0.8356, 0.8974], ["O", 0.81, 0.467, 0.7158], ["Si", 0.6486, 0.5481, 0.7874], ["O", 0.139, 0.831, 0.6486], ["O", 0.1779, 0.3267, 0.6499], ["N", 0.5544, 0.5441, 0.8976], ["O", 0.1588, 0.6884, 0.7282], ["Si", 0.0535, 0.1656, 0.7305], ["O", 0.2239, 0.2217, 0.7215], ["O", 0.9978, 0.9968, 0.963], ["Tm", 0.9825, 0.5746, 0.808], ["O", 0.3575, 0.8906, 0.7606], ["O", 0.4525, 0.2739, 0.8448], ["Tm", 0.6423, 0.989, 0.8277]]}, "definitions": "The barrier for holes is the channel's valence edge less the insulator's, and that for electrons is the insulator's conduction edge less the channel's. By our own rule, the glass's valence edge passes over one filled level for every 20 anions, which in oxides usually puts it 0.2 to 0.7 eV under the highest, and with nitrogen can put it further. Its conduction edge passes over up to as many empty levels that are spread over fewer than ten atoms.", "run_times": ["r²SCAN and HSE06 on the channel's crystal in our DFT code (8 atoms): 8 s on 16 vCPUs (Intel Xeon).", "melt, quench and vibrations of the glass with PET-MAD, 6 runs (101 atoms): 1,904 to 4,899 s each on 4 vCPUs (AMD EPYC).", "r²SCAN relaxation of the glass in our DFT code, 6 runs (101 atoms): 427 to 853 s each on 16 vCPUs (Intel Xeon).", "levels of the glass in our DFT code, once with HSE06 and twice with dielectric-dependent PBE0, 6 runs (101 atoms): 303 to 418 s each on 16 vCPUs (Intel Xeon).", "melt and quench of the insulator on the channel with PET-MAD, 10 runs (278 atoms): 1,400 to 1,876 s each on 16 vCPUs (AMD EPYC).", "r²SCAN relaxation of the stack in our DFT code, 10 runs (374 atoms): 237 to 571 s each on 16 vCPUs (Intel Xeon)."]}